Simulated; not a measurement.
{"formula": "C16H16S2", "space_group": "P2_1/c", "property": "relaxed structure and formation energy", "method": {"name": "r²SCAN+rVV10", "program": "dft", "known_error": "On molecular and organic crystals with hydrogen in our tests, none with a Hubbard U, it put 14 formation energies 0.1 eV per atom below their measured enthalpies, and made volumes 5% too small, on average. Its competing phases and elements may have used any of our builds. Put on one zero, their energies agreed within 0.13 meV per atom in nine of ten, but about one magnetic run in fifty ended in another state."}, "notes": ["The hull is built from a list of measured and predicted phases of these elements, in the same method. Most of those were relaxed by a learned potential and then loosely by DFT, which in a few left the potential's cell as it was.", "The formation energy leaves out zero-point energy, which matters with so much hydrogen.", "The cohesive energy is relative to free atoms, and not to free molecules.", "An organic compound can lie far above the hull and still keep, since its bonds change only over high barriers.", "The groups are judged by their atoms' distances, and leave out bonds to metals.", "A label such as C1 counts that element's sites, in the structure's order.", "The formation energy is relative to graphite, H₂ molecules and orthorhombic S₈.", "Our list of phases has no other structure of this formula, so none was compared.", "In a crystal of molecules, the gap in r²SCAN+rVV10 was typically 35 to 45% narrower than by G₀W₀ in our tests."], "values": {"formation_energy_eV_per_atom": -0.001, "energy_above_hull_meV_per_atom": 150, "cohesive_energy_eV_per_atom": 4.91, "band_gap_eV": 2.53, "gap_is_direct": false, "least_direct_gap_eV": 2.57, "density_g_per_cm3": 1.35, "volume_Å3_per_atom": 9.83, "magnetic_order": "none", "covalent_groups_of_non_metals_per_formula_unit": {"C16H16S2": 1}, "dimensions_of_bonding": 0, "is_polar": false, "nearest_neighbours_Å": {"C–H": 1.08, "C–C": 1.36, "C–S": 1.77}, "neighbours": {"C1, C3, C5, C7 and C8": "1 H at 1.08 to 1.09 Å and 2 C at 1.39 to 1.40 Å (C–C–C 120 to 121°)", "C2": "2 C at 1.36 and 1.47 Å (124° apart) and 1 S at 1.77 Å", "C4": "3 C (2 at 1.40 and 1 at 1.47 Å)", "C6": "3 H at 1.09 Å and 1 S at 1.81 Å", "H1, H2, H3, H4, H5, H6, H7 and H8": "1 C at 1.08 to 1.09 Å", "S": "2 C at 1.77 and 1.81 Å (103° apart)"}, "lowest_mixture_of_other_formulas": [{"formula": "CH4", "space_group": "I-43m", "share_of_atoms": 0.588, "formation_energy_eV_per_atom": -0.258, "structure_is_from": "the Materials Project"}, {"formula": "C", "share_of_atoms": 0.353}, {"formula": "S", "share_of_atoms": 0.059}], "energy_above_that_mixture_meV_per_atom": 150}, "structure": {"cell": {"a": 4.993, "b": 8.509, "c": 15.73, "beta": 88.92}, "sites": [["C", "4e", 0.029, 0.1081, 0.3183], ["C", "4e", 0.0345, 0.5584, 0.027], ["C", "4e", 0.0459, 0.5896, 0.2655], ["C", "4e", 0.1125, 0.5329, 0.1159], ["C", "4e", 0.2644, 0.0046, 0.7849], ["C", "4e", 0.2788, 0.6505, 0.5559], ["C", "4e", 0.3326, 0.0608, 0.6358], ["C", "4e", 0.4067, 0.0803, 0.72], ["H", "4e", 0.0645, 0.1501, 0.1843], ["H", "4e", 0.1988, 0.1816, 0.3334], ["H", "4e", 0.2194, 0.6495, 0.6229], ["H", "4e", 0.2886, 0.5297, 0.5328], ["H", "4e", 0.3234, 0.0177, 0.8505], ["H", "4e", 0.4502, 0.1161, 0.5853], ["H", "4e", 0.4741, 0.7064, 0.547], ["H", "4e", 0.4216, 0.6532, 0.7659], ["S", "4e", 0.0289, 0.7439, 0.4914]], "relaxed_in": "r²SCAN+rVV10", "before_relaxation": {"source": "a measured one from the Crystallography Open Database", "space_group": "P2_1/c", "cell": {"a": 5.203, "b": 8.598, "c": 15.905, "beta": 90.11}, "sites": [["C", "4e", 0.0218, 0.1063, 0.3197], ["C", "4e", 0.0359, 0.5579, 0.0262], ["C", "4e", 0.0532, 0.5892, 0.2634], ["C", "4e", 0.115, 0.5339, 0.1155], ["C", "4e", 0.2667, 0.001, 0.7834], ["C", "4e", 0.2801, 0.6544, 0.5509], ["C", "4e", 0.3309, 0.0553, 0.6361], ["C", "4e", 0.4045, 0.0738, 0.7198], ["H", "4e", 0.0412, 0.1391, 0.1933], ["H", "4e", 0.168, 0.168, 0.3329], ["H", "4e", 0.236, 0.6592, 0.6107], ["H", "4e", 0.2974, 0.5455, 0.5336], ["H", "4e", 0.3181, 0.0129, 0.8404], ["H", "4e", 0.428, 0.1035, 0.5928], ["H", "4e", 0.4429, 0.7088, 0.5414], ["H", "4e", 0.4507, 0.6363, 0.7666], ["S", "4e", 0.0289, 0.746, 0.4898]]}}, "measured": ["Measured at 150 K: a = 5.203 Å, b = 8.598 Å, c = 15.905 Å and β = 90.11° (Rieger and Simpson, Acta Crystallographica E, 2002; COD 2201189). The relaxed volume is 6.1% smaller. In the measured cell, the relaxed fractional coordinates put every atom but H within 0.09 Å of its measured place, and every H within 0.23 Å. A measured place of H is often rough, above all where it was found with X-rays, which hardly see H and put it too near the atom that it is bonded to."], "notes_on_the_results": {"notes": ["DFT reaches this structure both by itself and after a learned potential has taken the relaxation's first steps. No distortion of lower symmetry was looked for, except any that an order of spins or orbitals brings, so the crystal may be unstable against one.", "Its volume ends 6% smaller than in the measured structure from which it began. The calculation leaves out thermal and zero-point expansion.", "The strongest bonds, judged by their lengths, form separate C₁₆H₁₆S₂ groups, and the shortest contact between those is H–H at 2.39 Å. Between atoms other than H it is C–C at 3.29 Å.", "No moments survive from a start with parallel spins.", "The band gap is indirect, from the zone-boundary point k = (0.5, 0, 0) to a point near k = (0.37, 0, −0.42). At their nearest, the two edges' k-points lie 0.23 Å⁻¹ apart. The least direct gap lies at the zone-boundary point k = (0.5, 0, 0). Here k is in the reciprocal axes of the conventional cell."]}, "run_times": {"relaxation_and_ground_state": ["The learned potential PET-MAD, first guess at the structure, which DFT may not use (68 atoms): 32 s on 4 vCPUs (AMD EPYC).", "r²SCAN+rVV10 single point, 2 runs (68 atoms, 12 k-points, spin-polarised): 11 to 15 s each on 16 vCPUs (AMD EPYC).", "r²SCAN+rVV10 relaxation, 4 runs (68 atoms): from 17 s (12 k-points, 7 steps) to 29 s (12 k-points, 15 steps) on 16 vCPUs (AMD EPYC), summing to 89 s.", "r²SCAN+rVV10 single point with band energies, 3 runs (68 atoms, 16 k-points): from 13 s (bands at 20 k-points) to 19 s (bands at 55 k-points) on 16 vCPUs, summing to 47 s.", "Together these used 45 vCPU-minutes."]}}